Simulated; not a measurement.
{"property": "core-level binding energies and their shifts (XPS)", "surface": "amorphous InGaZnO₄ with 6.9 OH per nm²", "species": "TiCl4 (titanium tetrachloride), adsorbed whole. Its Ti is bonded to 1 O of the surface; 1 of its Cl is bonded to 1 In of the surface. It accepts 4 hydrogen bonds. Within the slab 1 In–O, 1 Zn–O and 1 O–H bonds opened and 1 Ga–O, 1 Zn–O and 1 O–H bonds formed.", "structure_from": "r²SCAN+rVV10 in our DFT code relaxed it, after a search with a learned potential. It's the lowest structure found in which the adsorbate stays whole, and its reactions, which may lead lower, weren't searched for. In that functional it lies at -2.35 eV from the clean slab and the free adsorbate.", "series": ["Core levels after adsorption of compounds of Ti on amorphous InGaZnO₄ with 6.9 OH per nm², changing the ligands", "Core levels after adsorption of the compounds MCl4 on amorphous InGaZnO₄ with 6.9 OH per nm², changing the central atom M", "Core levels after adsorption of TiCl4 on hydroxylated amorphous oxides, changing the oxide"], "slab": "The slab was cut from a glass that the learned potential PET-MAD-S 1.6 quenched from the melt, and that r²SCAN+rVV10 relaxed to zero stress. Its lower part is held, and carries three split water molecules. That potential placed the water, and annealed the slab, and r²SCAN+rVV10 then chose among several forms. Here its cell has 55 O, 12 Zn, 12 In, 12 Ga, 14 H, Ti and 4 Cl in all, on 1.16 nm², which makes 0.86 of the added species per nm². This is one patch of 1.2 nm² of one glass, whose sites differ from each other and from other patches'. The clean face is metastable, as a rearranged form of a slab of 105 atoms lies about 0.4 eV lower in r²SCAN+rVV10.", "definition": "A binding energy is the energy that takes one electron out of that atom's core shell, with the other electrons relaxed and the nuclei held, as in the main line of an X-ray photoelectron spectrum (XPS). It counts from the clean face's vacuum level, with the substrate's own lines held where they are on the clean face, as spectra are aligned in practice. A measured spectrum counts from the sample's Fermi level, and so lies several eV lower, so it's the distances between the lines here, the substrate's included, that compare with one. A shift is this line less the other, so that a positive one is a higher binding energy. Its initial-state part is the change in the depth of the shell's Kohn–Sham level without a hole, and its final-state part is the rest, which is negative where the hole is better screened. Satellites, multiplets and vibrations are left out.", "method": "Plane-wave PAW DFT in VASP 6.6.1, in r²SCAN, HSE06 and PBEsol, all on that one structure, with a cutoff of 450 eV, real-space projectors, Gaussian smearing of 0.05 eV, the Γ point, and the Coulomb kernel cut off across the vacuum. The PAW files are O, Zn, In_d, Ga_d, H, Ti_sv and Cl_GW. Each energy is the difference of two self-consistent total energies, with and without the hole (ΔSCF). The hole is spherical and has no spin, and the rest of the core is frozen. The runs have no spin. The electron leaves the slab. Our own classical correction turns the thin slab, with a hole in every cell, into a thick solid with one hole. It treats the hole as a charge in a layered dielectric (after Komsa and Pasquarello, Phys. Rev. Lett. 110, 095505, 2013), whose permittivity is the slab's own answer to a field in r²SCAN. With a hole the bands' fillings are held, with few or no empty bands, so VASP's warnings of too few bands and of their order are expected. The energy is minimised until a step gains under 3 meV, or for at most 16 steps (twice, if those still gain over 30), in PBEsol from the ground state's orbitals, and then in each other functional from the last one's. That aims at the state which grows out of the ground state, though where the hole pulls an empty level down, electrons can drift into it. Charges are Bader's, from critic2, and count the hole's own. They're only a rough guide to a shift, since a hole makes its atom's basin swell, and the border between two atoms of one element moves easily. So a species' gain of Bader electrons overstates what the hole draws from the slab, most of all where its atom is bonded to the surface. A bond here is a distance within about 0.4 Å of the sum of two covalent radii.", "scale": "The calculation gives only differences, so each functional is made to match one measured line of each element, which no shift depends on: Ti 2p3/2 at 453.8 eV from the Fermi level in titanium (as given by the X-Ray Data Booklet), with HSE06 made to match r²SCAN on TiCl4 gas instead; Cl 2p3/2 at 207.39 eV in HCl gas (as given by Beach, 1985); In 3d5/2 at 443.9 eV from the Fermi level in indium (as given by the X-Ray Data Booklet), with HSE06 made to match r²SCAN on InMe3 gas instead; O 1s at 539.9 eV in H2O gas (as given by Ozaki et al., 2016); Ga 2p3/2 at 1116.4 eV from the Fermi level in gallium (as given by the X-Ray Data Booklet), with HSE06 made to match r²SCAN on GaMe3 gas instead; Zn 2p3/2 at 1021.8 eV from the Fermi level in zinc (as given by the X-Ray Data Booklet), with HSE06 made to match r²SCAN on ZnMe2 gas instead. ", "known_errors": "Our lab check was on OH, water and small molecules on oxides, half of them on TiO₂. r²SCAN missed 14 measured shifts between two lines of one element in one sample by 0.30 eV on average, or 11% of their mean size (HSE06 by 0.31 eV and PBEsol by 0.29 eV), and by 1.1 at most, and had the right sign in 14 of the 14 of 0.2 eV or more. It missed 4 distances between lines of unlike elements by 0.34 eV on average, or 0.16% (HSE06 by 0.26 eV and PBEsol by 0.53 eV), and by 0.5 at most. That met our own marks. It had no case like this one, with such a species on this sort of substrate, so these values' errors may be larger. A transition metal's own line in a compound is less sure: r²SCAN missed 6 measured shifts of Ti, Cr, Fe and Co between gases by 0.45 eV on average, or 18% (HSE06 by 0.30 eV). The scale of Ti, In, Ga and Zn is set in a metallic crystal, and carries over to other materials less well. On such scales r²SCAN's binding energies of gases were off from measurements by -0.1 to +0.1 eV for Sn, -1.2 to -0.3 eV for Ti, -1.1 to -0.3 eV for Cr, +0.3 to +0.4 eV for Fe and +0.2 to +0.9 eV for Co (at most 0.3%), and no other element was tested. A distance between such a line and another element's has that error too, and shifts between like compounds should be surer. On the molecules by which we chose the PAW files, r²SCAN's shifts differed on average from those of all-electron PySCF, whose whole core relaxes, by 0.09 eV for Ti (3%; 3 molecules; 0.10 eV in the final-state part alone), 0.09 eV for Cl (3%; 7 molecules; 0.03 eV in the final-state part alone), 0.04 eV for In (2%; 3 molecules; 0.08 eV in the final-state part alone), 0.03 eV for O (2%; 8 molecules; 0.05 eV in the final-state part alone), 0.04 eV for Ga (2%; 4 molecules; 0.29 eV in the final-state part alone) and 0.14 eV for Zn (6%; 3 molecules; 0.29 eV in the final-state part alone). In tests on a few insulators and semiconductors, a line moved by 0.03 eV on average and 0.16 at most with the holes twice as far apart, at the same coverage (21 holes, in PBEsol); by 0.03 eV on average and 0.10 at most with a thicker slab (9 holes, in PBEsol); by 0.01 eV on average and 0.08 at most with a finer k-mesh (15 holes, in PBEsol); by 0.03 eV on average and 0.13 at most with a cutoff of 600 eV and exact projectors (9 holes, in r²SCAN). Between our thin slabs of one compound, the distance of the substrate's own lines from each other varies by up to about 0.4 eV (0.7 in SrTiO₃). No shift of a surface species from a free molecule was checked against measurements, and such a one also has the error of the face's vacuum level. The lines are for this coverage, and include the field of the species in the other cells. In three PBEsol tests outside metals, a quarter of the coverage moved a line by 0.14 to 0.37 eV, or 14 to 27% of the species' change to the vacuum level. A line also depends on its structure: bonds 0.02 Å shorter moved one molecule's Hf 4f by 0.22 eV.", "not_calculated": "The lines of 2 further sorts of atom in or beside the species.", "substrate": {"about": "Its own lines are of a hole on one atom near the clean slab's middle, which is only 5 Å under its outermost atoms, moved by their initial-state shifts to the mean of that element's atoms there.", "binding_energy_eV": {"In 3d5/2": {"r²SCAN": 448.97, "HSE06": 449.05, "PBEsol": 448.82}, "Ga 2p3/2": {"r²SCAN": 1121.72, "HSE06": 1121.84, "PBEsol": 1121.49}, "Zn 2p3/2": {"r²SCAN": 1025.85, "HSE06": 1025.97, "PBEsol": 1025.75}, "O 1s": {"r²SCAN": 534.55, "HSE06": 534.54, "PBEsol": 534.64}}, "standard_deviation_of_those_atoms'_levels_in_r²SCAN_eV": {"In": 0.35, "Ga": 0.36, "Zn": 0.21, "O": 0.43}, "electronic_permittivity_in_the_slab's_middle_in_r²SCAN": 4.0, "change_of_the_vacuum_level_from_the_clean_face's_in_r²SCAN_eV": 0.88}, "lines": [{"line": "Ti 2p3/2", "atom": "Ti1", "which_is": "Ti in TiCl4, bonded to 4 Cl, and to O of the surface", "atoms_like_it_with_itself": 1, "bond_lengths_ang": {"Cl": [2.27, 2.27, 2.42, 2.49], "surface O": [1.69]}, "height_over_the_clean_face's_outermost_heavy_atom_ang": 1.0, "doubt": "Its energy was slow to settle, probably as electrons drifted into a level that the hole pulls down. So every functional's value may include some or all of that transfer, and a measured line may be split, or lie higher. ", "binding_energy_eV": {"r²SCAN": 462.43, "HSE06": 462.64, "PBEsol": 462.0}, "shifts": [{"from": "free TiCl4's Ti bonded to 4 Cl", "eV": {"r²SCAN": -2.52, "HSE06": -2.32, "PBEsol": -2.55}, "initial-state_part_in_r²SCAN_eV": -1.22, "final-state_part_in_r²SCAN_eV": -1.3}], "in_r²SCAN": {"bader_charge_without_and_with_the_hole_e": [2.07, 1.82], "species'_gain_of_bader_electrons_with_the_hole": 0.54, "correction_for_the_hole's_images_already_included_eV": 2.93}}, {"line": "Cl 2p3/2", "atom": "Cl2", "which_is": "Cl in TiCl4, bonded to Ti, and to In of the surface", "atoms_like_it_with_itself": 1, "bond_lengths_ang": {"Ti": [2.49], "surface In": [2.52]}, "height_over_the_clean_face's_outermost_heavy_atom_ang": 1.0, "binding_energy_eV": {"r²SCAN": 203.93, "HSE06": 204.03, "PBEsol": 203.86}, "shifts": [{"from": "free TiCl4's Cl bonded to Ti", "eV": {"r²SCAN": -2.1, "HSE06": -2.03, "PBEsol": -2.17}, "initial-state_part_in_r²SCAN_eV": -1.04, "final-state_part_in_r²SCAN_eV": -1.06}], "in_r²SCAN": {"bader_charge_without_and_with_the_hole_e": [-0.63, 0.04], "species'_gain_of_bader_electrons_with_the_hole": 0.23, "correction_for_the_hole's_images_already_included_eV": 2.98}}, {"line": "Cl 2p3/2", "atom": "Cl3", "which_is": "Cl in TiCl4, bonded to Ti", "atoms_like_it_with_itself": 3, "bond_lengths_ang": {"Ti": [2.27]}, "hydrogen_bonds": ["accepted from O, 2.55 Å from the H"], "height_over_the_clean_face's_outermost_heavy_atom_ang": 2.7, "binding_energy_eV": {"r²SCAN": 203.5, "HSE06": 203.61, "PBEsol": 203.48}, "shifts": [{"from": "free TiCl4's Cl bonded to Ti", "eV": {"r²SCAN": -2.53, "HSE06": -2.46, "PBEsol": -2.55}, "initial-state_part_in_r²SCAN_eV": -1.55, "final-state_part_in_r²SCAN_eV": -0.98}], "in_r²SCAN": {"bader_charge_without_and_with_the_hole_e": [-0.6, 0.08], "species'_gain_of_bader_electrons_with_the_hole": 0.22, "range_of_the_like_atoms'_initial-state_shifts_from_this_one_eV": [-0.04, 0.02], "correction_for_the_hole's_images_already_included_eV": 3.18}}, {"line": "In 3d5/2", "atom": "In4", "which_is": "surface In bonded to 4 O, and to Cl of the species", "atoms_like_it_with_itself": 1, "bond_lengths_ang": {"O": [2.02, 2.11, 2.16, 2.19], "species Cl": [2.52]}, "height_over_the_clean_face's_outermost_heavy_atom_ang": -1.3, "binding_energy_eV": {"r²SCAN": 449.7, "HSE06": 449.82, "PBEsol": 449.51}, "shifts": [{"from": "the substrate's own line", "eV": {"r²SCAN": 0.73, "HSE06": 0.77, "PBEsol": 0.69}, "initial-state_part_in_r²SCAN_eV": 0.58, "final-state_part_in_r²SCAN_eV": 0.15}], "in_r²SCAN": {"bader_charge_without_and_with_the_hole_e": [1.9, 2.31], "correction_for_the_hole's_images_already_included_eV": 2.75}}, {"line": "O 1s", "atom": "O5", "which_is": "surface O bonded to 2 Zn, and to Ti of the species", "atoms_like_it_with_itself": 1, "bond_lengths_ang": {"Zn": [1.98, 2.24], "species Ti": [1.69]}, "height_over_the_clean_face's_outermost_heavy_atom_ang": -0.3, "binding_energy_eV": {"r²SCAN": 535.8, "HSE06": 535.83, "PBEsol": 535.85}, "shifts": [{"from": "the substrate's own line", "eV": {"r²SCAN": 1.25, "HSE06": 1.29, "PBEsol": 1.21}, "initial-state_part_in_r²SCAN_eV": 1.09, "final-state_part_in_r²SCAN_eV": 0.16}], "in_r²SCAN": {"bader_charge_without_and_with_the_hole_e": [-1.06, -0.69], "correction_for_the_hole's_images_already_included_eV": 2.95}}, {"line": "Ga 2p3/2", "atom": "Ga6", "which_is": "surface Ga bonded to 5 O", "atoms_like_it_with_itself": 1, "bond_lengths_ang": {"O": [1.85, 1.91, 1.97, 2.0, 2.06]}, "height_over_the_clean_face's_outermost_heavy_atom_ang": -4.4, "binding_energy_eV": {"r²SCAN": 1122.11, "HSE06": 1122.28, "PBEsol": 1121.88}, "shifts": [{"from": "the substrate's own line", "eV": {"r²SCAN": 0.39, "HSE06": 0.44, "PBEsol": 0.39}, "initial-state_part_in_r²SCAN_eV": 0.25, "final-state_part_in_r²SCAN_eV": 0.14}], "in_r²SCAN": {"bader_charge_without_and_with_the_hole_e": [1.92, 2.3], "correction_for_the_hole's_images_already_included_eV": 2.57}}, {"line": "Zn 2p3/2", "atom": "Zn7", "which_is": "surface Zn bonded to 4 O", "atoms_like_it_with_itself": 1, "bond_lengths_ang": {"O": [1.82, 1.94, 1.98, 2.24]}, "height_over_the_clean_face's_outermost_heavy_atom_ang": -1.1, "binding_energy_eV": {"r²SCAN": 1026.79, "HSE06": 1026.93, "PBEsol": 1026.64}, "shifts": [{"from": "the substrate's own line", "eV": {"r²SCAN": 0.94, "HSE06": 0.95, "PBEsol": 0.89}, "initial-state_part_in_r²SCAN_eV": 0.78, "final-state_part_in_r²SCAN_eV": 0.16}], "in_r²SCAN": {"bader_charge_without_and_with_the_hole_e": [1.32, 1.92], "correction_for_the_hole's_images_already_included_eV": 2.78}}], "agreement_of_the_functionals": {"shifts_whose_sign_they_agree_on": 7, "shifts_whose_sign_they_disagree_on": 0, "their_mean_span": "0.11 eV, or 7% of the shifts' mean size"}, "clean_face's_top_atoms'_binding_energies_in_r²SCAN_eV": ["O bonded to H, Ga and In, 2.7 Å deep: 535.99", "O bonded to H, Ga and In, 0.3 Å deep: 537.20", "Ga bonded to 4 O, 2.0 Å deep: 1121.90", "Ga bonded to 4 O, 2.5 Å deep: 1122.23", "Zn bonded to 4 O, 1.8 Å deep: 1026.25", "In bonded to 5 O, 1.4 Å deep: 449.67", "O bonded to H and Ga, 0.0 Å deep: 536.09", "O bonded to H and Ga, 0.4 Å deep: 536.46", "O bonded to H and 2 Zn, 1.8 Å deep: 536.45", "O bonded to H, In and Zn, 0.5 Å deep: 535.83", "Ga bonded to 5 O, 1.8 Å deep: 1122.26"], "structure": {"about": "In Å, with z along the outward normal. The atoms with lines are numbered, and the rest of the species and the slab's nearest atoms follow.", "cell_ang": [[10.829, 0.0, 0.0], [0.318, 10.751, 0.0], [0.0, 0.0, 25.0]], "atoms": ["Ti1 0.00 0.00 0.00", "Cl2 -0.50 2.44 0.01", "Cl3 -1.54 -0.12 1.66", "In4 -0.07 3.35 -2.30", "O5 -0.94 -0.40 -1.34", "Ga6 -5.69 -2.72 -5.36", "Zn7 -2.23 -1.72 -2.08", "Cl 2.05 0.77 -1.04", "Cl 1.04 -1.96 0.44", "O -2.73 -3.43 -1.72", "O -5.70 -4.58 -5.35", "O -6.97 -1.63 -4.46", "O -2.21 -0.63 -3.68", "O -4.07 -1.96 -6.18", "O -6.57 -2.51 -7.15", "O -0.26 1.82 -3.60", "O -4.71 -2.45 -3.57", "O -0.68 5.18 -1.44", "O 2.04 3.79 -2.19", "O -0.72 4.58 -3.99", "Zn -0.20 -0.06 -3.43", "O -3.66 -0.30 -1.09", "H -6.80 -0.62 -0.95", "H 2.43 3.16 -1.56", "H 1.06 -1.82 -2.04", "H -3.25 -0.06 -0.24", "H -0.28 -2.94 -3.46", "O 0.75 -1.75 -2.95", "H -1.02 5.31 -0.56", "Ga -5.86 -1.06 -3.12", "Zn -3.37 0.82 -2.88", "H -4.64 -0.58 -0.96", "O -0.90 -3.56 -3.92"]}, "run_times": ["the ground state of a slab in VASP, in PBEsol and then r²SCAN and then HSE06, with its answer to a field (110 atoms): 1,987 s on 16 vCPUs (Intel Xeon).", "a core hole of a slab in VASP, in PBEsol and then r²SCAN and then HSE06, 7 runs (110 atoms): 1,189 to 1,781 s each on 16 vCPUs (AMD EPYC, Intel Xeon)."]}